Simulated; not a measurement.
{"formula": "Y2Cu2Ag", "space_group": "Cmmm", "property": "relaxed structure and formation energy", "method": {"name": "r²SCAN", "program": "dft", "known_error": "On alloys and other crystals with few anions or none in our tests, it missed measured formation enthalpies by 0.05 eV per atom and volumes by 1.5% on average. Its competing phases and elements may have used one too. Put on one zero, their energies agreed within 0.13 meV per atom in nine of ten, but about one magnetic run in fifty ended in another state."}, "notes": ["A learned potential took the relaxation's first steps, and DFT finished it. No distortion of lower symmetry was looked for, except any that an order of spins or orbitals brings, so the crystal may be unstable against one.", "The hull is built from a list of measured and predicted phases of these elements, in the same method. Most of those were relaxed by a learned potential and then loosely by DFT, which in a few left the potential's cell as it was.", "In our tests the cohesive energies of 22 transition metals missed by 0.4 eV per atom on average, and a compound carries its elements' errors in proportion.", "The states at the Fermi level are averaged over about 0.1 eV.", "The formation energy is relative to hcp Y (ferromagnetic in r²SCAN, unlike the real metal; the moments lower that metal by about 40 meV per Y atom), fcc Cu and fcc Ag.", "Our list of phases has no other structure of this formula, so none was compared."], "values": {"formation_energy_eV_per_atom": -0.269, "energy_above_hull_meV_per_atom": 7, "cohesive_energy_eV_per_atom": 4.05, "band_gap_eV": 0.0, "states_at_fermi_level_per_eV_per_atom": 0.67, "unenhanced_sommerfeld_coefficient_mJ_per_K2_per_mol_of_atoms": 1.57, "density_g_per_cm3": 6.73, "volume_Å3_per_atom": 20.36, "magnetic_order": "none", "dimensions_of_bonding": 3, "is_polar": false, "nearest_neighbours_Å": {"Cu–Cu": 2.43, "Cu–Ag": 2.83, "Y–Cu": 2.89}, "neighbours": {"Y": "6 Cu (4 at 2.89 and 2 at 3.02 Å), 4 Ag at 3.23 Å and 3 Y (1 at 3.57 and 2 at 3.62 Å)", "Cu": "2 Cu at 2.43 Å (111° apart), 1 Ag at 2.83 Å and 6 Y (4 at 2.89 and 2 at 3.02 Å)", "Ag": "2 Cu at 2.83 Å (180° apart), 8 Y at 3.23 Å and 2 Ag at 3.62 Å"}, "lowest_mixture_of_other_formulas": [{"formula": "YCu2", "space_group": "Imma", "share_of_atoms": 0.6, "formation_energy_eV_per_atom": -0.244, "structure_is_from": "the Materials Project"}, {"formula": "YAg", "space_group": "Pm-3m", "share_of_atoms": 0.4, "formation_energy_eV_per_atom": -0.323, "structure_is_from": "the Materials Project"}], "energy_above_that_mixture_meV_per_atom": 7}, "structure": {"cell": {"a": 4, "b": 14.072, "c": 3.617}, "sites": [["Y", "4i", 0, 0.1269, 0], ["Cu", "4j", 0, 0.2989, 0.5], ["Ag", "2c", 0.5, 0, 0.5]], "relaxed_in": "r²SCAN", "before_relaxation": {"source": "a calculated one from the Alexandria database", "space_group": "Cmmm", "cell": {"a": 3.971, "b": 14.269, "c": 3.684}, "sites": [["Y", "4i", 0, 0.1269, 0], ["Cu", "4j", 0, 0.2998, 0.5], ["Ag", "2c", 0.5, 0, 0.5]]}}, "notes_on_the_results": {"notes": ["The relaxed crystal is itself among the listed phases, one from Alexandria.", "No lower state came from starting with parallel or opposed spins."]}, "run_times": {"relaxation_and_ground_state": ["The learned potential PET-MAD, first guess at the structure, which DFT may not use (5 atoms): 14 s on 4 vCPUs (Intel Xeon).", "r²SCAN single point, 11 runs: from 8 s (5 atoms, 320 k-points, light settings) to 24 s (10 atoms, 160 k-points, spin-polarised, light settings) on 4 vCPUs, summing to 3.0 min.", "r²SCAN single point, 2 runs (10 atoms, spin-polarised, light settings): 12 s (192 k-points) and 14 s (168 k-points) on 16 vCPUs (AMD EPYC).", "r²SCAN relaxation (5 atoms, 384 k-points, 8 steps): 27 s on 4 vCPUs (AMD EPYC).", "r²SCAN single point with band energies (5 atoms, 448 k-points, bands at 351 k-points): 25 s on 4 vCPUs (AMD EPYC).", "Together these used 23 vCPU-minutes."]}}